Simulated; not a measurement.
{"formula": "CsIn2Sn2Br7", "space_group": "Imm2", "property": "electric field gradients and quadrupole couplings", "method": {"name": "r²SCAN+rVV10", "program": "dft", "known_error": "In our tests on 74 crystals, 83 quadrupole couplings of various elements lay typically 10% from the measured ones, and within 25% four times in five, though small ones can be far off."}, "notes": ["The gradients are for atoms at rest. Vzz is the tensor's principal value of largest size. A coupling is the size of eQVzz/h, for the isotope's tabulated quadrupole moment Q (Stone, IAEA, INDC(NDS)-0833, 2021). A site's number counts its element's sites in the structure's order.", "Spin–orbit coupling is left out, which can move the gradients at and beside In and Sn. In our tests it moved some heavy elements' by next to nothing, and Bi's in Bi₂Se₃ by over half.", "The remaining notes are on the crystal's structure and ground state.", "The gap of a halide in r²SCAN+rVV10 is typically 25 to 35% too narrow, by our tests.", "With spin–orbit coupling a gap in r²SCAN+rVV10 is usually too narrow, so it needn't be nearer the real one than the gap without."], "structure": {"cell": {"a": 5.872, "b": 23.7, "c": 6.356}, "sites": [["Cs", "2a", 0, 0, 0], ["In", "4d", 0, 0.2842, 0.402], ["Sn", "4d", 0, 0.3825, 0.0128], ["Br", "2b", 0, 0.5, 0.1102], ["Br", "4d", 0, 0.1179, 0.5153], ["Br", "4d", 0, 0.2598, 0.8629], ["Br", "4d", 0, 0.4087, 0.6003]], "relaxed_in": "r²SCAN+rVV10", "starting_structure": "a calculated one from the Alexandria database"}, "values": {"sites": {"Cs": {"Vzz_1e21_V_per_m2": -4.29, "asymmetry": 0.49, "isotope": "133Cs", "quadrupole_coupling_size_MHz": 0.356, "highest_NQR_line_MHz": 0.074}, "In": {"Vzz_1e21_V_per_m2": -4.41, "asymmetry": 0.68, "isotope": "115In", "quadrupole_coupling_size_MHz": 82.2, "highest_NQR_line_MHz": 13.2}, "Sn": {"Vzz_1e21_V_per_m2": -9.23, "asymmetry": 0.3}, "Br1": {"Vzz_1e21_V_per_m2": 27.5, "asymmetry": 0.02, "Vzz_axis": "along b", "isotope": "79Br", "quadrupole_coupling_size_MHz": 205, "highest_NQR_line_MHz": 103}, "Br2": {"Vzz_1e21_V_per_m2": 25.9, "asymmetry": 0.1, "Vzz_axis": "along a (towards a neighbouring Sn)", "isotope": "79Br", "quadrupole_coupling_size_MHz": 194, "highest_NQR_line_MHz": 97.0}, "Br3": {"Vzz_1e21_V_per_m2": 1.3, "asymmetry": 0.78, "Vzz_axis": "along c", "isotope": "79Br", "quadrupole_coupling_size_MHz": 9.73, "highest_NQR_line_MHz": 5.33}, "Br4": {"Vzz_1e21_V_per_m2": 23.9, "asymmetry": 0.19, "Vzz_axis": "towards a neighbouring Sn", "isotope": "79Br", "quadrupole_coupling_size_MHz": 178, "highest_NQR_line_MHz": 89.7}}}, "ground_state": {"method": "r²SCAN+rVV10", "program": "dft", "energy_above_hull_meV_per_atom": 75, "magnetic_order": "none"}, "notes_on_the_results": {"notes": ["By Löwdin's projections, Br1's p orbital along the axis of Vzz holds 1.60 electrons, and the two across it 1.88 each on average; Br2's p orbital along the axis of Vzz holds 1.62 electrons, and the two across it 1.90 each on average; Br4's p orbital along the axis of Vzz holds 1.62 electrons, and the two across it 1.86 each on average. These counts move charge from anions to cations, so they compare only between sites with like neighbours, and to about 0.03 electron. In our tests such counts followed large changes of a gradient, but not always those of about 10%."]}, "run_times": {"this_property": ["r²SCAN+rVV10 single point with electric field gradients (12 atoms, 100 k-points): 62 s on 4 vCPUs (Intel Xeon).", "r²SCAN+rVV10 single point (12 atoms, 100 k-points): 83 s on 4 vCPUs (Intel Xeon).", "Together these used 9.7 vCPU-minutes."]}}